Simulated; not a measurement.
{"film": "amorphous Ga–Zn oxide (Ga:Zn = 5:1)", "defect": "two H in an oxygen vacancy", "method": "Plane-wave PAW DFT in VASP 6.6.1, with the potentials In_d, Ga_d_GW, Zn, O and H, at 450 eV, in a periodic amorphous cell of about 72 metal atoms, made self-consistent at the one k-point (¼, ¼, ¼). Each run begins with a rough one in PBEsol, which in a charged cell gives a BRMIX warning, as it starts from neutral atoms. Every run is a single point at a structure that r²SCAN relaxed in our DFT code, in a cell that a learned potential had quenched. A defect's structure is a minimum from a search about one site. It needn't be the lowest there, nor its charge the stable one. The cell has one defect for about 100 O, and a uniform background cancels any charge. Its O are matched to the perfect film's by the least movement, which also names any vacant site, and a distance from the defect is from the nearest of that site and its H. r²SCAN and LAK are meta-GGAs, and HSE06 is a screened hybrid. A shift is a core electron's binding energy, as XPS sees it, less its element's mean in the perfect cell. An initial-state shift has no hole, and is that of the depth of r²SCAN's 1s level, for the metals too. A shift with the hole comes from the cost in total energy of taking an electron from one atom's O 1s, In 3d, Ga 2p or Zn 2p shell and out of the cell, while the valence electrons relax, without spin, and the atoms and the other core electrons are held. That cost less the 1s level's depth is set against its mean over eight O, or two atoms of that metal, drawn at random from the perfect cell, and the difference is added to the initial-state shift. A defect's cell is aligned with the perfect one on the levels of the half of the atoms that lie furthest from the defect. The atoms described are any hydroxyl's O, the nearest metal to any H on metal and, where electrons are trapped, the nearby metal or pair of metals whose spheres gain most s electrons in r²SCAN. Beside an H, those must also match the metals that hold the electrons in our DFT code. If that leaves no O or no metal, the most changed one is added, which is that within 4 Å whose 1s level the defect moves most, up or down. In, Ga and Zn count as bonded to O within 2.65, 2.35 and 2.5 Å, and to H within 2.45, 2.2 and 2.25, and H to O within 1.3.", "film's_making": "The film is modelled by 8 cubic, periodic and stoichiometric cells of 174 atoms, with no surface and no hydrogen of their own. A learned potential cooled each from a melt, at 10 K/ps from 1,900 to 700 K, at no pressure. r²SCAN relaxed the cells to zero pressure, though a cube keeps a shear stress of about 1 GPa, and aged them: it put a vacancy (neutral, and +2) or a proton at each O, or a hydride beside each metal atom, relaxed, undid that and relaxed again, and kept any form that was over 0.04 eV lower with no O–O or metal–metal bond. A wider search can still find lower ones. A sputtered or ALD film isn't made so, and its structure may differ.", "known_errors": "An initial-state shift can have the wrong sign beside a defect: in our first 450 or so defects, r²SCAN's hole added 0.4 to 1.0 eV at a hydroxyl, and took 0.3 to 1.0 eV from a metal with trapped electrons, 0.2 ± 0.1 from a hydride's metal and 0.1 ± 0.2 from an O beside a vacancy. Beside a charged defect that was alone, with no free carriers, the shifts would be roughly 0.2 eV higher for each positive charge and lower for each negative one, which can be 100% of them, and that isn't added. The few drawn atoms leave the zero of the shifts with a hole unsure by about 0.04 eV, or 8% of a shift of 0.5 eV. In five defects' cells, a cutoff of 600 eV or four k-points moved r²SCAN's shifts by at most 0.01 eV, or 2% of their mean size. Between gases, such shifts were within about 5% of those of PySCF with all electrons, though each metal had only two or three gases. No larger cell was tried, and no second code has repeated a film.", "lab_check": "Against hydroxyls' measured O 1s shifts in eight crystalline hydroxides and oxyhydroxides, r²SCAN's were 14% (0.16 eV) off on average, mostly too small, which passes our bar of 25%. LAK's and HSE06's were 12% off. In amorphous InGaZnO₄, ZnGa₂O₄ and ZnAl₂O₄, seven separations of O 1s from a metal's line, less the same in that metal's own oxide, were 92% (0.23 eV) off in r²SCAN, which misses that bar, though the sources themselves scatter by 0.1 to 0.3 eV. The shifts of metal–metal bonds in GaSe and InSe had the right sign and were 33% too small, but are too few for a test. No shift at a vacancy or a hydride was checked.", "series": "XPS shifts: pairs of H in oxygen vacancies in amorphous Ga–Zn oxide (Ga:Zn = 5:1)", "cell": {"name": "cell 3, site 162", "atoms_with_no_defect": "Ga60 Zn12 O102", "side_Å": 12.83, "film's_density_g/cm³": 5.2}, "charge": "0", "hydrogen_is": "two H on metals", "metals_about_the_vacant_site_in_the_perfect_film": "Ga3", "atoms_within_4_Å_of_the_defect_or_described_below,_by_their_numbers_in_this_cell,_xyz_in_Å": "the vacant site: -0.95 2.84 -2.01; H 173: 0.00 0.00 0.00; H 174: -0.72 3.19 -2.42; Ga 23: -1.03 1.02 -0.90; Ga 57: -2.21 2.74 -3.20; Ga 16: 0.14 4.12 -1.23; Ga 35: -1.15 -1.38 0.32; O 148: -2.66 1.75 -1.69; O 96: -0.07 0.90 -2.63; O 165: 0.11 2.61 -0.06; O 161: 0.39 5.28 -2.80; O 159: -1.57 -0.92 -1.56; O 94: -1.08 -0.88 2.18; O 77: -1.65 4.16 -4.66; O 122: -2.42 0.79 0.62; O 152: 0.29 -2.60 0.28; Ga 0: 0.13 4.73 -4.49; Zn 66: 1.39 1.83 -3.44; O 126: -3.23 4.23 -2.63; Zn 70: 1.75 -2.01 -0.91; O 75: -1.24 5.26 -0.49; Ga 2: -2.97 4.79 -0.92; O 102: 1.24 3.25 -4.80; O 105: 2.68 1.43 0.96; Zn 71: -1.86 0.83 2.47; O 84: 2.89 -0.47 -1.47; O 91: -2.63 1.88 -4.78; O 104: 2.50 2.53 -1.95; O 113: -3.08 3.55 0.47; Ga 22: 1.23 2.77 1.50; Ga 5: 3.12 1.22 -0.81; Ga 50: -0.30 -0.77 -3.41; O 162: 1.55 5.19 -0.62; Ga 52: -3.81 1.90 -0.14; O 146: 0.73 -2.19 -2.70; Ga 59: 0.21 -1.48 3.27; O 166: -2.85 -2.15 0.48; O 95: 0.87 1.76 3.09; Ga 56: -3.16 5.43 -4.08; O 114: 2.04 -1.08 2.95", "atoms": [{"line": "O 1s of atom 159", "is": "the most changed O within 4 Å", "neighbours_(and_how_many_O_each_metal_has)": "Ga at 1.84 Å (4 O), Ga at 1.98 Å (4 O), Ga at 2.12 Å (5 O), Ga at 2.25 Å (5 O)", "from_the_defect_Å": 2.4, "in_the_perfect_film": "Ga at 1.86 Å (4 O), Ga at 1.88 Å (4 O), Ga at 1.98 Å (5 O)", "moved_from_there_Å": 0.06, "initial-state_shift_in_r²SCAN_eV": -0.48, "of_which_the_change_from_the_perfect_film_eV": -0.48, "shift_with_the_hole_eV": {"r²SCAN": -0.62, "LAK": -0.63, "HSE06": -0.64}}, {"line": "Ga 2p of atom 23", "is": "the nearest metal to an H on metal", "neighbours": "O at 1.95, 1.98, 2.07, 2.12 and 2.13 Å; H at 1.71 Å; nearest metal Ga at 2.69 Å", "from_the_defect_Å": 1.71, "in_the_perfect_film": "O at 1.88, 1.91, 1.95, 1.96 and 1.98 Å; nearest metal Ga at 2.71 Å", "moved_from_there_Å": 0.74, "initial-state_shift_in_r²SCAN_eV": -0.01, "of_which_the_change_from_the_perfect_film_eV": 0.14, "shift_with_the_hole_eV": {"r²SCAN": -0.22, "LAK": -0.17, "HSE06": -0.24}}, {"line": "Ga 2p of atom 16", "is": "the nearest metal to an H on metal", "neighbours": "O at 1.88, 1.90, 1.94 and 1.97 Å; H at 1.74 Å; nearest metal Ga at 2.93 Å", "from_the_defect_Å": 1.74, "in_the_perfect_film": "O at 1.87, 1.89, 1.95, 1.96 and 2.05 Å; nearest metal Ga at 2.98 Å", "moved_from_there_Å": 0.25, "initial-state_shift_in_r²SCAN_eV": 0.19, "of_which_the_change_from_the_perfect_film_eV": 0.2, "shift_with_the_hole_eV": {"r²SCAN": -0.02, "LAK": 0.01, "HSE06": -0.01}}], "other_atoms_within_4_Å": {"columns": "the atom (and its neighbours), its distance from the defect in Å, its initial-state shift in r²SCAN, and the change in that from the perfect film, in eV", "rows": ["Ga 57 (4 O and 1 H, was 5 O) 1.74 0.05 0.30", "Ga 35 (4 O and 1 H, was 4 O) 1.82 -0.15 -0.21", "O 148 (Ga3) 2.05 -0.32 0.17", "O 96 (Ga2Zn) 2.22 -0.34 -0.07", "O 165 (Ga3, was Ga2Zn) 2.23 -0.02 0.25", "O 161 (Ga3) 2.39 -0.32 0.17", "O 94 (Ga2Zn) 2.58 -0.19 -0.23", "O 77 (Ga4) 2.60 0.38 0.06", "O 122 (Ga2Zn2, was Ga2Zn) 2.62 -0.72 -0.08", "O 152 (Ga2Zn) 2.63 0.14 -0.19", "Ga 0 (4 O) 2.71 -0.14 0.04", "Zn 66 (4 O) 2.71 0.07 0.01", "O 126 (Ga3) 2.72 0.22 0.01", "Zn 70 (4 O) 2.81 0.38 -0.12", "O 75 (Ga3, was Ga3Zn) 2.87 0.69 -0.05", "Ga 2 (4 O) 3.01 0.16 0.00", "O 102 (Ga2Zn) 3.08 0.37 0.02", "O 105 (Ga3) 3.19 0.44 -0.33", "Zn 71 (4 O) 3.20 0.12 0.21", "O 84 (Ga2Zn) 3.27 0.34 -0.11", "O 91 (Ga2Zn) 3.30 -0.18 0.02", "O 104 (Ga2Zn) 3.32 0.39 -0.08", "O 113 (Ga3Zn) 3.34 -0.04 0.12", "Ga 22 (5 O, was 4 O) 3.38 -0.02 0.11", "Ga 5 (4 O) 3.45 0.37 -0.15", "Ga 50 (5 O, was 4 O) 3.50 -0.04 -0.04", "O 162 (Ga3) 3.52 -0.32 0.03", "Ga 52 (5 O) 3.54 -0.03 0.03", "O 146 (Ga2Zn) 3.55 0.11 -0.17", "Ga 59 (4 O) 3.59 0.09 -0.14", "O 166 (Ga2Zn) 3.60 -0.37 -0.34", "O 95 (Ga3) 3.66 0.05 -0.23", "Ga 56 (5 O) 3.70 -0.33 0.03", "O 114 (Ga3) 3.75 0.37 0.02"]}, "initial-state_shifts_in_r²SCAN_of_the_cell's_101_O": {"mean_change_from_the_perfect_film_of_the_22_within_4_Å_eV": -0.07, "greatest_eV": {"here": 0.88, "at_the_same_sites_in_the_perfect_film": 0.97}, "number_over_+0.8_eV": {"here": 1, "at_the_same_sites_in_the_perfect_film": 2}}, "mean_seconds_for_one_hole_on_16_vCPUs,_with_the_last_two_starting_from_r²SCAN's_orbitals": {"the start in PBEsol": 269, "r²SCAN": 323, "LAK": 342, "HSE06": 3074}, "run_times": ["r²SCAN ground state, with core levels and field gradients, in VASP, 2 runs (174 to 175 atoms): 528 to 633 s each on 16 vCPUs (AMD EPYC, Intel Xeon).", "single points with a core hole in r²SCAN, then LAK, then HSE06, in VASP, 3 runs (175 atoms): 2,809 to 5,652 s each on 16 vCPUs (AMD EPYC, Intel Xeon).", "LAK ground state, with core levels and field gradients, in VASP (175 atoms): 695 s on 16 vCPUs (AMD EPYC).", "HSE06 ground state, with core levels and field gradients, in VASP (175 atoms): 3,657 s on 16 vCPUs (Intel Xeon)."]}